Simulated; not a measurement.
{"formula": "CaCO3·6H2O", "space_group": "C2/c", "property": "electric field gradients and quadrupole couplings", "method": {"name": "r²SCAN+rVV10", "program": "dft", "known_error": "In our tests on 74 crystals, 83 quadrupole couplings of various elements lay typically 10% from the measured ones, and within 25% four times in five, though small ones can be far off."}, "notes": ["The gradients are for atoms at rest. Vzz is the tensor's principal value of largest size. A coupling is the size of eQVzz/h, for the isotope's tabulated quadrupole moment Q (Stone, IAEA, INDC(NDS)-0833, 2021). A site's number counts its element's sites in the structure's order.", "Our tests had no ²H. Where water or a CH₃, NH₃ or NH₄ group turns, a measured coupling is an average, and can be far smaller.", "The remaining notes are on the crystal's structure and ground state.", "In a crystal of molecules, the gap in r²SCAN+rVV10 was typically 35 to 45% narrower than by G₀W₀ in our tests."], "caution": "Some of these results are doubtful; see the notes after them.", "structure": {"cell": {"a": 8.599, "b": 8.222, "c": 10.83, "beta": 110.64}, "sites": [["Ca", "4e", 0, 0.1496, 0.25], ["H", "8f", 0.0779, 0.1901, 0.0012], ["H", "8f", 0.1567, 0.3394, 0.0945], ["H", "8f", 0.1289, 0.4941, 0.334], ["H", "8f", 0.1257, 0.3974, 0.6498], ["H", "8f", 0.1857, 0.4075, 0.5266], ["H", "8f", 0.2149, 0.1155, 0.6418], ["C", "4e", 0, 0.8064, 0.25], ["O", "4e", 0, 0.6503, 0.25], ["O", "8f", 0.0242, 0.1135, 0.6561], ["O", "8f", 0.1242, 0.2252, 0.094], ["O", "8f", 0.1729, 0.3852, 0.3636], ["O", "8f", 0.2097, 0.4445, 0.618]], "relaxed_in": "r²SCAN+rVV10", "starting_structure": "a measured one from the Crystallography Open Database"}, "values": {"sites": {"Ca": {"Vzz_1e21_V_per_m2": 2.39, "asymmetry": 0.1, "isotope": "43Ca", "quadrupole_coupling_size_MHz": 2.36, "highest_NQR_line_MHz": 0.504}, "H1": {"Vzz_1e21_V_per_m2": 3.26, "asymmetry": 0.13, "isotope": "2H", "quadrupole_coupling_size_MHz": 0.226, "highest_NQR_line_MHz": 0.177}, "H2": {"Vzz_1e21_V_per_m2": 3.48, "asymmetry": 0.12, "isotope": "2H", "quadrupole_coupling_size_MHz": 0.24, "highest_NQR_line_MHz": 0.188}, "H3": {"Vzz_1e21_V_per_m2": 3.39, "asymmetry": 0.1, "isotope": "2H", "quadrupole_coupling_size_MHz": 0.234, "highest_NQR_line_MHz": 0.181}, "H4": {"Vzz_1e21_V_per_m2": 3.41, "asymmetry": 0.1, "isotope": "2H", "quadrupole_coupling_size_MHz": 0.236, "highest_NQR_line_MHz": 0.182}, "H5": {"Vzz_1e21_V_per_m2": 3.19, "asymmetry": 0.09, "isotope": "2H", "quadrupole_coupling_size_MHz": 0.22, "highest_NQR_line_MHz": 0.17}, "H6": {"Vzz_1e21_V_per_m2": 3.13, "asymmetry": 0.11, "isotope": "2H", "quadrupole_coupling_size_MHz": 0.216, "highest_NQR_line_MHz": 0.168}, "C": {"Vzz_1e21_V_per_m2": 3.0, "asymmetry": 0.05}, "O1": {"Vzz_1e21_V_per_m2": 11.9, "asymmetry": 0.78, "Vzz_axis": "along b (towards a neighbouring C)", "isotope": "17O", "quadrupole_coupling_size_MHz": 7.35, "highest_NQR_line_MHz": 2.01}, "O2": {"Vzz_1e21_V_per_m2": 11.7, "asymmetry": 0.93, "Vzz_axis": "towards a neighbouring C", "isotope": "17O", "quadrupole_coupling_size_MHz": 7.27, "highest_NQR_line_MHz": 1.94}, "O3": {"Vzz_1e21_V_per_m2": -13.3, "asymmetry": 0.82, "Vzz_axis": "at 88° to the line to its nearest atom, an H", "isotope": "17O", "quadrupole_coupling_size_MHz": 8.22, "highest_NQR_line_MHz": 2.24}, "O4": {"Vzz_1e21_V_per_m2": -11.8, "asymmetry": 0.87, "Vzz_axis": "at 90° to the line to its nearest atom, an H", "isotope": "17O", "quadrupole_coupling_size_MHz": 7.32, "highest_NQR_line_MHz": 1.98}, "O5": {"Vzz_1e21_V_per_m2": -11.9, "asymmetry": 0.96, "Vzz_axis": "at 89° to the line to its nearest atom, an H", "isotope": "17O", "quadrupole_coupling_size_MHz": 7.34, "highest_NQR_line_MHz": 1.96}}}, "ground_state": {"method": "r²SCAN+rVV10", "program": "dft", "energy_above_hull_meV_per_atom": 0, "magnetic_order": "none"}, "notes_on_the_results": {"notes": ["By Löwdin's projections, O1's p orbital along the axis of Vzz holds 1.43 electrons, and the two across it 1.73 each on average; O3's p orbital along the axis of Vzz holds 1.93 electrons, and the two across it 1.58 each on average; O5's p orbital along the axis of Vzz holds 1.89 electrons, and the two across it 1.58 each on average. These counts move charge from anions to cations, so they compare only between sites with like neighbours, and to about 0.03 electron. In our tests such counts followed large changes of a gradient, but not always those of about 10%.", "Where the asymmetry is near 1, Vzz's sign and axis say little.", "The remaining notes are on the crystal's structure and ground state.", "Its volume ends 7% smaller than in the measured structure from which it began. The calculation leaves out thermal and zero-point expansion."]}, "run_times": {"this_property": ["r²SCAN+rVV10 single point with electric field gradients (46 atoms, 120 k-points): 9 s on 16 vCPUs (AMD EPYC).", "r²SCAN+rVV10 single point (46 atoms, 120 k-points): 14 s on 16 vCPUs (Intel Xeon).", "Together these used 6.1 vCPU-minutes."]}}